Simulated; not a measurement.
{"formula": "CsB3O5", "space_group": "P2_12_12_1", "property": "second-order optical susceptibility", "method": {"name": "r²SCAN perturbation theory to third order, for the electrons at low frequency with the ions held", "program": "The DFT code, with our own scripts for the figures over directions", "known_error": "In our tests on 17 crystals with gaps over 1.5 eV in r²SCAN, a main entry was typically 15% from the one measured with infrared light and at worst 3 times it, in NaNO₂, and small entries were far rougher."}, "notes": ["The response has local fields but no excitons, and keeps r²SCAN's own gap, which is about 6.1 eV on its k-mesh, though a mesh can miss the band edges.", "d is half of χ⁽²⁾, in Voigt's notation with x, y and z along a, b and c. Symmetry, and Kleinman's at low frequency, gives the entries that aren't listed, and all change sign in the inverted crystal.", "A powder's d is Kurtz and Perry's root mean square over orientations, which ignores phase matching. The largest d is a size, without its sign.", "Miller's ratio is the powder's d over the cube of the mean linear susceptibility.", "The remaining notes are on the crystal's structure and ground state.", "The gap in r²SCAN is typically 20 to 30% too narrow, by our tests."], "values": {"powder_d_pm_per_V": 0.97, "largest_d_with_pump_and_harmonic_polarised_alike_pm_per_V": 1.33, "light_polarised_for_that_d": "at θ = 55° from z and φ = 45° from x", "d_pm_per_V": {"d14": -1.15}, "refractive_indices_for_light_polarised": {"along a": 1.557, "along b": 1.586, "along c": 1.543}, "miller_ratio_pm_per_V": 0.326}, "structure": {"cell": {"a": 6.047, "b": 8.48, "c": 9.599}, "sites": [["Cs", "4a", 0.0072, 0.2359, 0.1326], ["B", "4a", 0.0306, 0.9255, 0.8038], ["B", "4a", 0.071, 0.1472, 0.6445], ["B", "4a", 0.2364, 0.6275, 0.033], ["O", "4a", 0.0447, 0.7697, 0.7745], ["O", "4a", 0.0891, 0.5619, 0.944], ["O", "4a", 0.1277, 0.4804, 0.6026], ["O", "4a", 0.1682, 0.03, 0.7387], ["O", "4a", 0.2502, 0.2159, 0.5608]], "relaxed_in": "r²SCAN", "starting_structure": "a measured one from the Crystallography Open Database"}, "ground_state": {"method": "r²SCAN", "program": "dft", "energy_above_hull_meV_per_atom": 0, "magnetic_order": "none"}, "run_times": {"this_property": ["r²SCAN DFPT Raman tensors and χ⁽²⁾ with their ground state (36 atoms, 12 k-points, 36-point k-mesh for the density and further k-points of its own for the field's response): 77 s on 16 vCPUs (AMD EPYC)."]}}